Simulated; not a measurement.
{"formula": "Cs3Tl2NpF9", "space_group": "P-3m1", "property": "magnetic ground state among collinear orders", "method": {"name": "r²SCAN+U (U = 1 eV on Np)", "program": "dft", "known_error": "Our tests don't give its error for the magnetic order of a compound of Np or Pu, and it can choose the wrong order, or give one to a crystal that really has none."}, "notes": ["The moments are spins alone, and a site's is that within a sphere whose radius is about 0.4 of its atom's shortest bond.", "The values with spin–orbit coupling rest on a further run, with no atom moved and the spins started along c. All the others leave it out. A small change in an actinide's spin doesn't show that the coupling matters little.", "The moments on neptunium are the spins alone, without the orbital moment, which opposes the spin and is usually as large or larger. The real moments on neptunium, and their order, may be quite different, or they may vanish."], "caution": "Some of these results are doubtful; see the notes after them.", "values": {"magnetic_order": "ferromagnetic", "kind_of_order_is_decided_in_this_method": false, "net_moment_μB_per_formula_unit": 3.0, "magnetisation_T": 0.093, "site_moments_μB": {"Np": 2.57}, "with_spin_orbit": {"sizes_of_spin_moments_μB": {"Np": 2.45}, "net_spin_moment_μB_per_formula_unit": 2.87}, "without_it_on_the_same_k_points": {"sizes_of_spin_moments_μB": {"Np": 2.57}, "net_spin_moment_μB_per_formula_unit": 3.0}, "list_of_orders": [{"order": "spins opposed in 2/3 of the Np–Np pairs at 7.04 Å and all at 8.73 Å", "energy_meV_per_magnetic_atom": -0.1}, {"order": "spins opposed in 2/3 of the Np–Np pairs at 7.04 Å and none at 8.73 Å", "energy_meV_per_magnetic_atom": -0.1}, {"order": "spins opposed in none of the Np–Np pairs at 7.04 Å and all at 8.73 Å", "energy_meV_per_magnetic_atom": 0.0}, {"order": "parallel spins", "energy_meV_per_magnetic_atom": 0}]}, "structure": {"cell": {"a": 7.04, "c": 8.726}, "sites": [["Cs", "1a", 0, 0, 0], ["Cs", "2d", "1/3", "2/3", 0.2575], ["Tl", "2d", "1/3", "2/3", 0.8252], ["Np", "1b", 0, 0, 0.5], ["F", "3e", 0.5, 0, 0], ["F", "6i", 0.1406, 0.8594, 0.6514]], "relaxed_in": "r²SCAN+U (U = 1 eV on Np)", "starting_structure": "a calculated one from the Alexandria database"}, "ground_state": {"method": "r²SCAN+U", "program": "dft", "energy_above_hull_meV_per_atom": 63}, "notes_on_the_results": {"notes": ["By their coarse meshes of k-points, the list's energies can be several meV off.", "The magnetic order is undecided, since the lowest states are too close to rank with confidence. One of them has opposed spins and no net moment, and the values are for another. The spins lie 7.0 Å or more apart and hardly couple, so they would be paramagnetic at all but the lowest temperatures.", "No state is clearly lower than this one, of those found from five collinear starts. The list's distances and energies, per Np, are from rougher runs with fewer k-points, on the structure relaxed from parallel spins. With the full k-points, and relaxed only where that promised a gain, the best other state lies 0.1 meV per Np lower. That is so slight that parallel spins are shown by convention. The list leaves out the state without moments, which lies at +2598.", "The electrons with a U may settle in several states, and this is the lowest that a search found in this cell. A run that starts from free atoms' orbitals, with high parallel spins, ends instead in a metal. That lies 59 meV per atom above the lowest state that a search of the orbitals finds, with both on a starting guess that a learned potential had relaxed and DFT hadn't."]}}